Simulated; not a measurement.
{"step": "O3* → O2* + O*", "covered_by": "O*, 8 in the cell, or 7.5 a nm²", "face": "Rh(211)", "about": "Part of a network of reactions for the thermal atomic layer deposition of Rh on itself. The slab was cut from the crystal at rev-vdW-DF2's lattice (a = 3.811 Å), and is 8.4 Å thick, with its lowest 50% of atoms held. It has (111) terraces three atoms wide, between (100) steps. In rev-vdW-DF2's tests of this slab with Cl, CO and an adatom, a finer k-mesh than the energies' moved an energy of adsorption by up to 0.02 eV (1.3%), a wider cell (where the site was the same) by 0.006 eV (0.4%), and more held layers by 0.03 eV (1.7%), where the percentages are of those energies' mean size. The clean slab has no moment in rev-vdW-DF2, but r²SCAN+rVV10 has a magnetic state that is 2 meV an atom lower, which isn't used.", "method": "Plane-wave PAW DFT in our DFT code. rev-vdW-DF2 made the structures and vibrations, from starts that learned potentials proposed, and r²SCAN+rVV10, optB88-vdW and RPBE are single points on those structures. optB88-vdW is close kin to rev-vdW-DF2, so their agreement shows little. RPBE has no dispersion, so it binds large fragments too weakly, to the slab and to each other. A star marks what is adsorbed. Energies are electronic, with no zero-point energy unless they say so. PET-MAD ran with D3 dispersion. The slab is Rh72, with its lowest 36 atoms held, in a cell of 1.07 nm² by 25 Å, with a dipole correction. Its k-mesh is 2×2 shifted for structures and 3×3 for energies, which are extrapolated from a Gaussian smearing of 0.2 eV. Each energy had a search for lower electronic states. rev-vdW-DF2's also tested for a magnet, and the other methods have spin only where it found one. In a bond or a structure the slab's atoms are marked (s) and the layer's (l), and z is from the slab's highest atom under the layer alone. Atoms count as bonded within 1.22 times the sum of their covalent radii plus 0.1 Å, and hollows of different stacking aren't told apart. Wavenumbers are with the slab held still, so by the reduced mass the stretch of a bond to one of its atoms is too low, by up to about half where that atom is much the lighter. The layer is held still too, so the stretch of a heavy atom's bond to one of its light atoms can be several times too low. The layer's copies are spectators, and whatever the equation names is added to them. Every structure has that same count, which stay whole on the slab but are arranged anew, and its energy is taken against the layer alone, as its own search arranged it, which needn't be the lowest way. What is added can squeeze the spectators into the rest of a small cell, which can cost more than on a wide face at this coverage. Only a metal atom that is added, bare or in a complex, may bond to spectators, and not if one of its ligands is their like. Any other bond to one counts as another species, and so as another step. Whether such a layer would form, or last at a process's temperature, isn't tested here. Each reactant and product is at its lowest found, in a cell of its own with the whole layer. But O3* was sought by landing the free molecule, so a lower form may lie behind a barrier. A path may pass through such a form, and the values still count from the given one.", "the_layer_alone_in_rev-vdW-DF2": {"copies_by_their_bonds": {"O to 3 Rh": 8}}, "search": "The learned potential PET-MAD began 18 scans and 40 guesses with the bonds half made, tried tops in 64 further arrangements of the spectators, and refined the lowest. DFT tried 2 of its lowest paths, and a lower one may exist. Moves between sites, of the spectators too, are taken to be faster than the step.", "known_errors": ["Against 15 barriers of small molecules on Ru, Rh, Ir and NiAl, derived from measurements (three are those of functionals that match molecular beams, one of them RPBE), the mean absolute error was 0.41 eV (46% of the mean size) in rev-vdW-DF2, 0.50 (55%) in r²SCAN+rVV10, 0.35 (39%) in optB88-vdW and 0.16 (18%) in RPBE. On average rev-vdW-DF2 put the 7 from the gas 0.56 eV (77%) too low, the 5 splittings on the surface 0.29 eV (31%) too low and the 3 recombinations 0.28 eV (22%) too high. In rev-vdW-DF2, 29 differences between them of over 0.2 eV (0.87 on average) were 58% off, and 86% had the right sign. So rev-vdW-DF2 missed our pass mark (0.2 eV and 25%, with differences under 50% off and 85% right in sign). RPBE met it. Trends between faces are barely tested. No measured case had a halogen, a precursor or a large ligand, or was on Mo or a silicide.", "That check is of clean faces. Among spectators only two values were checked, water's binding among O on Ru and CO's barrier to burning among O on Rh (with 0.44 of a layer, against the measured 0.5), and the mean absolute error was 0.18 eV (20% of the mean size) in rev-vdW-DF2, 0.33 (37%) in r²SCAN+rVV10, 0.18 (21%) in optB88-vdW and 0.27 (30%) in RPBE. These are too few for a pass.", "A lower arrangement may exist. A fragment that is no step's reactant has seldom had such a start.", "Of 161 random states and tops on covered faces, a search twice as long from another seed found one lower by over 0.1 eV for 29 (18%), by 1.12 eV at most, and only a higher one for 25. It found one for 1 of the 2 that had none.", "In 14 random cases with no spin in the narrower cells, VASP's r²SCAN+rVV10 gave the saddles' heights over their two ends within 0.008 eV of this program's on average (1.0% of their mean size), and 0.04 eV at worst."], "outcome": "On the lowest proposed path DFT found no saddle, and its start relaxed straight to the products. The top is no stationary point: DFT relaxed it with its reacting coordinates held where PET-MAD's path was highest, and with springs on any other bond within the adsorbate that was about to part.", "top_above_the_reactants_eV": {"covered": {"rev-vdW-DF2": -0.03, "r²SCAN+rVV10": -0.05, "optB88-vdW": 0.04, "RPBE": 0.06, "range": "0.11 eV, of values near zero (0.09 eV without RPBE)"}}, "top_above_the_free_molecule_eV": {"covered": {"rev-vdW-DF2": -2.04, "r²SCAN+rVV10": -2.47, "optB88-vdW": -2.04, "RPBE": -0.87, "range": "1.60 eV, 86% of their mean size (0.43 eV without RPBE)", "signs": "agree"}}, "top_above_the_products_eV": {"covered": {"rev-vdW-DF2": 1.85, "r²SCAN+rVV10": 1.85, "optB88-vdW": 1.89, "RPBE": 2.14, "range": "0.29 eV, 15% of their mean size (0.04 eV without RPBE)"}}, "reaction_energy_eV": {"covered": {"rev-vdW-DF2": -1.88, "r²SCAN+rVV10": -1.9, "optB88-vdW": -1.85, "RPBE": -2.08, "range": "0.23 eV, 12% of their mean size (0.05 eV without RPBE)", "signs": "agree"}, "clean": {"rev-vdW-DF2": -2.81, "r²SCAN+rVV10": -2.96, "optB88-vdW": -2.83, "RPBE": -2.73}}, "rates": {"about": "By transition-state theory, at kT/h over the highest in free energy of the top and the two sides, with no tunnelling, diffusion or count of equivalent paths. Where two fragments meet, a constant is per site, and is to be multiplied by both coverages. The adsorbate's atoms vibrate harmonically on a rigid slab, with imaginary modes and those under 50 cm⁻¹ raised to that, which understates the entropy of what is loosely bound. They leave out the layer's own vibrations and the entropy of its arrangements.", "°C": [200, 300, 400], "forward": {"rev-vdW-DF2_zero_point_change_to_the_top_eV": 0.0, "rev-vdW-DF2_prefactor_over_the_top_at_300_°C_per_s": "2.2e+12", "log10_rate_constant_per_s": {"rev-vdW-DF2": [12.7, 12.6, 12.6], "r²SCAN+rVV10": [12.9, 12.8, 12.8], "optB88-vdW": [11.9, 12.0, 12.1], "RPBE": [11.7, 11.8, 11.9], "range": [1.2, 1.0, 0.9], "range_without_RPBE": [1.0, 0.8, 0.7]}}, "backward": {"rev-vdW-DF2_zero_point_change_to_the_top_eV": -0.04, "rev-vdW-DF2_prefactor_over_the_top_at_300_°C_per_s": "7.5e+12", "log10_rate_constant_per_s": {"rev-vdW-DF2": [-6.5, -3.1, -0.7], "r²SCAN+rVV10": [-6.5, -3.1, -0.7], "optB88-vdW": [-6.9, -3.4, -1.0], "RPBE": [-9.6, -5.7, -2.9], "range": [3.1, 2.6, 2.2], "range_without_RPBE": [0.4, 0.3, 0.3]}}, "from_the_gas": {"about": "Of an ideal gas that is trapped at every collision, and then either leaves or takes this step, on 15 sites a nm². It assumes a free way to where the path begins, which may be a ready hole in the layer, so the real chance may be orders of magnitude lower.", "collisions_per_site_and_s_at_10_Pa": [12000.0, 11000.0, 9800.0], "log10_chance_per_collision_if_the_way_in_is_free": {"rev-vdW-DF2": [0.0, 0.0, 0.0], "r²SCAN+rVV10": [0.0, 0.0, 0.0], "optB88-vdW": [0.0, 0.0, 0.0], "RPBE": [0.0, 0.0, 0.0], "range": [0.0, 0.0, 0.0], "range_without_RPBE": [0.0, 0.0, 0.0]}}}, "in_rev-vdW-DF2": {"apart": {"O3*": "O to 2 Rh (×2)", "O*": "O to 3 Rh", "O2*": "O to 1 Rh (×2)"}, "along_the_path": {"top": {"eV_against_the_top_on_the_structures_mesh": 0.0, "parting_O2–O3_Å": 1.35, "bonded": "O to 2 Rh (×2)"}, "after": {"eV_against_the_top_on_the_structures_mesh": -0.46, "parting_O2–O3_Å": 2.44, "bonded": "O to 2 Rh (×2)"}}, "at_the_top": {"bonds_to_the_slab_Å": {"O1–Rh(s)": [1.99, 2.05], "O3–Rh(s)": [2.06, 2.23]}, "own_bonds_Å": {"O1–O2": 1.57, "O2–O3": 1.35}, "bader_charge_e": -0.86, "bader_charges_e": {"O1": -0.47, "O2": -0.01, "O3": -0.38}, "work_function_eV": {"the_layer_alone": 5.71, "with_it": 5.98}, "wavenumbers_cm-1": "318i 123 163 283 357 407 427 551 829", "to_the_nearest_spectators_Å": ["O1–O(l) 2.93", "O1–O(l) 3.09", "O3–O(l) 3.24"], "structure_Å": "O1 0.00 0.00 0.46; O2 -0.77 1.11 1.27; O3 -1.84 1.58 0.59; Rh(s) 0.30 0.19 -1.55; Rh(s) -1.06 -1.59 -0.06; Rh(s) -1.76 1.91 -1.61; Rh(s) -3.27 0.28 -0.12; O(l) 1.83 2.28 0.59; O(l) 2.98 -0.69 0.03; O(l) -2.89 -1.48 0.74"}}, "notes": ["On the clean face's lowest proposed path DFT found no saddle, as it only falls towards the products, so there is no top to compare.", "Where a top lies below the reactants or the products, the barrier is only the rise to the higher of those."], "doubts": ["The barrier to getting through the layer from the gas has no estimate here, and may be what limits this step.", "Some of these results are doubtful; see the notes after them."], "notes_on_the_results": {"doubts": ["O3* has an imaginary mode, of 221i cm⁻¹, so a lower structure may lie near.", "In rev-vdW-DF2 2 of 4 starts of O3* didn't stay as they were. The lowest of those became O2* + O*, 0.68 eV below the given state, which may be short-lived.", "On PET-MAD 21 of 56 starts of O3* broke up, so it may split where it reaches the slab, as most of those starts put it in a ready hole in the layer. Its state is only the lowest that stayed whole.", "In rev-vdW-DF2 3 of 5 starts of O3* on the clean face didn't stay as they were. The lowest of those became O2* + O*, 2.14 eV below the given state, which may be short-lived.", "On PET-MAD 97 of 112 starts of O3* on the clean face broke up, so it may split as it lands. Its state is only the lowest that stayed whole.", "In rev-vdW-DF2 1 of 5 starts of O2* didn't stay as they were. The lowest of those became 2 O*, 0.27 eV below the given state, which may be short-lived.", "In rev-vdW-DF2 1 of 4 starts of O2* on the clean face didn't stay as they were. The lowest of those became 2 O*, 1.84 eV below the given state, which may be short-lived.", "On PET-MAD 7 of 40 starts of O2* on the clean face broke up, so it may split as it lands. Its state is only the lowest that stayed whole."]}, "run_times": ["a search for a fragment's layers with the learned potential PET-MAD (97 atoms): 5,657 s on 16 vCPUs (AMD EPYC).", "anneals by molecular dynamics, and relaxations with a learned potential, and not DFT (80 atoms): 47 s on one shared H100.", "relaxations with a learned potential, and not DFT (80 atoms): 1 s on one shared H100.", "rev-vdW-DF2 relaxation of a slab in our DFT code, 5 runs (80 atoms): 91 to 134 s each on 16 vCPUs (AMD EPYC, Intel Xeon).", "rev-vdW-DF2 single point on a slab in our DFT code, with a search for lower electronic states, 3 runs (80 to 83 atoms): 40 to 693 s each on 16 vCPUs (AMD EPYC, Intel Xeon).", "a search for a fragment's poses with the learned potential PET-MAD (75 atoms): 1,243 s on 16 vCPUs (Intel Xeon).", "a search for a step's saddles with the learned potential PET-MAD, 2 runs (75 to 83 atoms): 1,009 to 1,900 s each on 16 vCPUs (Intel Xeon).", "a search for a fragment's poses among spectators with the learned potential PET-MAD (83 atoms): 804 s on 16 vCPUs (Intel Xeon).", "rev-vdW-DF2 search for a saddle and its ends in our DFT code, with the learned potential PET-MAD choosing the steps (83 atoms): 1,639 s on 16 vCPUs (AMD EPYC).", "r²SCAN+rVV10 single point on a slab in our DFT code, with a search for lower electronic states, 2 runs (80 to 83 atoms): 224 to 245 s each on 16 vCPUs (AMD EPYC).", "optB88-vdW single point on a slab in our DFT code, with a search for lower electronic states, 2 runs (80 to 83 atoms): 58 to 72 s each on 16 vCPUs (AMD EPYC).", "RPBE single point on a slab in our DFT code, with a search for lower electronic states, 2 runs (80 to 83 atoms): 39 to 46 s each on 16 vCPUs (AMD EPYC).", "rev-vdW-DF2 force constants of an adsorbate by finite differences in our DFT code (83 atoms): 254 s on 16 vCPUs (AMD EPYC)."]}